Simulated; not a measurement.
{"formula": "Mg2Pd5Ag", "space_group": "Pbam", "property": "orbital make-up of the electronic states", "method": {"name": "r²SCAN, with Löwdin's projections of the states", "program": "our DFT code", "known_error": "In our tests on 61 crystals, our DFT code and VASP agreed within 0.05 eV on a centre and 1 point on a share nine times in ten, but another choice of orbitals often changes a share by 10 to 60% of itself, and typically moves a centre by 0.1 eV, or by 0.3 for an early metal's d and 0.7 for a metal's p."}, "notes": ["Our DFT code projects the states on free atoms' orbitals, made orthogonal by Löwdin's method, and our own script averages over energy, so counts and shares are approximate.", "A shell's centre is the mean energy of the middle 80% of its filled states, over all its element's atoms, and its marks are the means around their 10% and 90% points. Its count includes its share of the bonds, so a formally empty shell has one too.", "Energies are from the Fermi level, and states are counted down to −12 eV. A shell may have gaps between its marks, so its centre is a mean and needn't be a level. Weight in a distant band can pull a mark far out, and the centre too.", "Densities of states are of both spins, and are converged to about 5%, except beside narrow peaks and in dips. Those at the Fermi level are averaged over about 0.1 eV, so beside a steep edge they take in its tail.", "The rest of the states lies in shells that aren't named, such as most elements' outer s, or in no orbital, as between the atoms. Most metals' empty p shells aren't projected on, so their neighbours' counts and shares take in part of that weight."], "values": {"filled_shells": {"Pd 4d": {"electrons_per_atom": 9.5, "centre_eV": -2.41, "lower_mark_eV": -4.2, "upper_mark_eV": -0.8}, "Ag 4d": {"electrons_per_atom": 9.8, "centre_eV": -4.63, "lower_mark_eV": -5.3, "upper_mark_eV": -2.4}}, "states_at_the_fermi_level_per_eV_per_atom": 0.6, "mean_states_per_eV_per_atom_in_ranges_from_the_fermi_level": {"−1.5 to 0 eV": 1.22, "−0.3 to 0 eV": 0.75, "0 to 0.3 eV": 0.47, "0 to 1.5 eV": 0.25}, "shares_at_the_fermi_level_percent": {"Pd 4d": 68, "Ag 4d": 2, "the rest": 31}, "states_at_the_fermi_level_per_eV_per_atom_of_its_element": {"Pd 4d": 0.65, "Ag 4d": 0.075}}, "structure": {"cell": {"a": 5.581, "b": 11.161, "c": 3.987}, "sites": [["Mg", "4g", 0.2322, 0.1302, 0], ["Pd", "2b", 0, 0, 0.5], ["Pd", "4g", 0.2404, 0.3765, 0], ["Pd", "4h", 0.0157, 0.7499, 0.5], ["Ag", "2d", 0, 0.5, 0.5]], "relaxed_in": "r²SCAN", "starting_structure": "a calculated one from the Alexandria database"}, "ground_state": {"method": "r²SCAN", "program": "our DFT code", "energy_above_hull_meV_per_atom": 20, "magnetic_order": "none"}, "notes_on_the_results": {"notes": ["Within 1.5 eV of the Fermi level the density of states, per eV and atom and averaged over about 0.1 eV, is highest (2.40) at the lower end of that range. Within 1.5 eV of the Fermi level it is lowest (0.16) at +1.40 eV."]}, "run_times": {"this_property": ["Our DFT code, r²SCAN single point with density of states (16 atoms, 252 k-points, 1,224-point k-mesh for the density of states): 48 s on 16 vCPUs (AMD EPYC)."]}}